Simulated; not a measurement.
{"step": "CH2CHCH2* → CH2CHCH* + H*", "face": "Mo(110)", "about": "Part of a network of reactions for the thermal atomic layer deposition of Mo on itself. The slab was cut from the crystal at rev-vdW-DF2's lattice (a = 3.149 Å), and is 6.7 Å thick, with its lowest 50% of atoms held. In rev-vdW-DF2's tests of this slab with Cl, CO and an adatom, a finer k-mesh than the energies' moved an energy of adsorption by up to 0.03 eV (1.5%), a wider cell (where the site was the same) by 0.02 eV (0.8%), and more held layers by 0.02 eV (0.9%), where the percentages are of those energies' mean size. ", "method": "Plane-wave PAW DFT in our DFT code. rev-vdW-DF2 made the structures and vibrations, from starts that learned potentials proposed, and r²SCAN+rVV10, optB88-vdW and RPBE are single points on those structures. optB88-vdW is close kin to rev-vdW-DF2, so their agreement shows little, and RPBE has no dispersion, so it binds large fragments too weakly. A star marks what is adsorbed. Each fragment is alone in its cell on a clean face, where a film that grows is crowded and rough. Energies are electronic, with no zero-point energy unless they say so. The slab is Mo64, with its lowest 32 atoms held, in a cell of 1.12 nm² by 22.5 Å, with a dipole correction. Its k-mesh is 2×2 shifted for structures and 3×3 for energies, which are extrapolated from a Gaussian smearing of 0.2 eV. Each energy had a search for lower electronic states. rev-vdW-DF2's also tested for a magnet, and the other methods have spin only where it found one. Wavenumbers are with the slab held still, so by the reduced mass the stretch of a bond to one of its atoms is too low, by up to about half where that atom is much the lighter. Reactants and products are each at their lowest found, and apart, from runs that aren't among those timed here. Atoms count as bonded within 1.22 times the sum of their covalent radii plus 0.1 Å, and hollows of different stacking aren't told apart.", "search": "The learned potential PET-MAD began 18 scans and 40 guesses with the bonds half made, and refined the lowest, which it also tried at 24 other places. Another learned potential climbed from 32 copies of the lowest tops. DFT tried 2 of the lowest paths, and a lower one may exist. Moves between sites and conformers are taken to be faster than the step. One calculator jumped between all these structures, which is the likely cause of any warning on its trajectory's energy.", "known_errors": ["Against 15 barriers of small molecules on Ru, Rh, Ir and NiAl, derived from measurements (three are those of functionals that match molecular beams, one of them RPBE), the mean absolute error was 0.41 eV (46% of the mean size) in rev-vdW-DF2, 0.50 (55%) in r²SCAN+rVV10, 0.35 (39%) in optB88-vdW and 0.16 (18%) in RPBE. On average rev-vdW-DF2 put the 7 from the gas 0.56 eV (77%) too low, the 5 splittings on the surface 0.29 eV (31%) too low and the 3 recombinations 0.28 eV (22%) too high. In rev-vdW-DF2, 29 differences between them of over 0.2 eV (0.87 on average) were 58% off, and 86% had the right sign. So rev-vdW-DF2 missed our pass mark (0.2 eV and 25%, with differences under 50% off and 85% right in sign). RPBE met it. Trends between faces are barely tested. No measured case had a halogen, a precursor or a large ligand, or was on Mo or a silicide.", "A random 162 steps were searched again on PET-MAD alone, about three times as hard and from another seed. In rev-vdW-DF2 its top was over 0.1 eV lower (about 14% of a typical barrier) in 24, and that much higher in 11. Only 10 of the lower ones were converged saddles that lead to the products, and those were at most 0.5 eV lower.", "As a test of the program alone, VASP made r²SCAN+rVV10 single points on the same structures for 1099 steps of smaller fragments without spin. Its barriers differed from our DFT code's by a mean 0.004 eV (0.6% of their mean size), and by at most 0.03."], "outcome": "The top is a saddle that was converged on DFT's forces, with a negative curvature along its mode. DFT relaxations from its two sides gave the structures before and after it. Those could stop at 0.05 eV/Å, so either may be a shelf and no true minimum.", "top_above_the_reactants_eV": {"rev-vdW-DF2": 0.53, "r²SCAN+rVV10": 0.58, "optB88-vdW": 0.54, "RPBE": 0.57, "range": "0.05 eV, 9% of their mean size (0.05 eV without RPBE)"}, "reaction_energy_eV": {"rev-vdW-DF2": -0.37, "r²SCAN+rVV10": -0.41, "optB88-vdW": -0.37, "RPBE": -0.35, "range": "0.06 eV, 16% of their mean size (0.04 eV without RPBE)", "signs": "agree"}, "rates": {"about": "By transition-state theory, at kT/h over the highest in free energy of the top and the two sides, with no tunnelling, diffusion or count of equivalent paths. Where two fragments meet, a constant is per site, and is to be multiplied by both coverages. The adsorbate's atoms vibrate harmonically on a rigid slab, with imaginary modes and those under 50 cm⁻¹ raised to that, which understates the entropy of what is loosely bound.", "°C": [200, 300, 400], "forward": {"rev-vdW-DF2_zero_point_change_to_the_top_eV": -0.15, "rev-vdW-DF2_prefactor_over_the_top_at_300_°C_per_s": "2.4e+13", "log10_rate_constant_per_s": {"rev-vdW-DF2": [9.2, 10.0, 10.6], "r²SCAN+rVV10": [8.7, 9.6, 10.3], "optB88-vdW": [9.1, 9.9, 10.5], "RPBE": [8.9, 9.7, 10.4], "range": [0.5, 0.4, 0.3], "range_without_RPBE": [0.5, 0.4, 0.3]}}, "backward": {"rev-vdW-DF2_zero_point_change_to_the_top_eV": -0.05, "rev-vdW-DF2_prefactor_over_the_top_at_300_°C_per_s": "3.2e+13", "log10_rate_constant_per_s": {"rev-vdW-DF2": [4.3, 6.0, 7.1], "r²SCAN+rVV10": [3.4, 5.2, 6.5], "optB88-vdW": [4.2, 5.9, 7.1], "RPBE": [4.2, 5.9, 7.1], "range": [0.9, 0.8, 0.6], "range_without_RPBE": [0.9, 0.8, 0.6]}}}, "in_rev-vdW-DF2": {"apart": {"CH2CHCH2*": "C to 2 Mo; H to 1 Mo (×2); C to 1 Mo; C to 3 Mo", "CH2CHCH*": "C to 3 Mo; H to 1 Mo (×2); C to 1 Mo; C to 2 Mo", "H*": "H to 3 Mo"}, "along_the_path": {"before": {"eV_against_the_top_on_the_structures_mesh": -0.52, "parting_C1–H2_Å": 1.16, "bonded": "C to 3 Mo; H to 1 Mo (×2); C to 1 Mo; C to 2 Mo"}, "top": {"eV_against_the_top_on_the_structures_mesh": 0.0, "parting_C1–H2_Å": 1.76, "bonded": "C to 3 Mo; H to 1 Mo (×3); C to 1 Mo; C to 2 Mo"}, "after": {"eV_against_the_top_on_the_structures_mesh": -0.82, "parting_C1–H2_Å": 2.83, "bonded": "C to 3 Mo; H to 2 Mo; H to 1 Mo (×2); C to 1 Mo; C to 2 Mo"}}, "at_the_top": {"bonds_to_the_slab_Å": {"C1–Mo(s)": [2.23, 2.29, 2.29], "H2–Mo(s)": [1.78], "H3–Mo(s)": [2.15], "C4–Mo(s)": [2.23], "C6–Mo(s)": [2.32, 2.42], "H7–Mo(s)": [2.06]}, "own_bonds_Å": {"C1–H3": 1.14, "C1–C4": 1.43, "C4–H5": 1.09, "C4–C6": 1.45, "C6–H7": 1.14, "C6–H8": 1.1}, "bader_charge_e": -1.13, "bader_charges_e": {"C1": -0.53, "H2": -0.19, "H3": 0.01, "C4": -0.12, "H5": 0.05, "C6": -0.37, "H7": -0.01, "H8": 0.03}, "work_function_eV": {"clean": 4.84, "with_it": 4.42}, "d_band_centre_of_the_bonded_atoms_when_clean_eV": -0.21, "largest_move_of_a_slab_atom_Å": 0.13, "wavenumbers_cm-1": "795i 102 213 218 272 360 411 485 562 704 754 848 968 1008 1061 1127 1189 1326 1358 1631 2486 2588 2945 3049", "structure_Å": "C1 0.00 0.00 1.60; H2 -0.21 -1.72 1.88; H3 -0.93 0.46 2.07; C4 1.18 0.46 2.26; H5 1.13 1.25 3.02; C6 2.44 -0.16 1.90; H7 2.42 -1.29 2.05; H8 3.33 0.23 2.44; Mo(s) 1.46 0.90 0.09; Mo(s) -0.30 -1.62 0.10; Mo(s) -1.33 0.98 0.02; Mo(s) 2.53 -1.69 0.02"}}, "run_times": ["a search for a fragment's poses with the learned potential PET-MAD (72 atoms): 289 s on 16 vCPUs (AMD EPYC).", "a search for a step's saddles with the learned potential PET-MAD (72 atoms): 648 s on 16 vCPUs (AMD EPYC).", "rev-vdW-DF2 search for a saddle and its ends in our DFT code, with the learned potential PET-MAD choosing the steps (72 atoms): 700 s on 16 vCPUs (AMD EPYC).", "rev-vdW-DF2 relaxation of a slab in our DFT code (64 atoms): 29 s on 16 vCPUs (AMD EPYC).", "rev-vdW-DF2 single point on a slab in our DFT code, with a search for lower electronic states, 3 runs (64 to 72 atoms): 19 to 242 s each on 16 vCPUs (AMD EPYC).", "r²SCAN+rVV10 single point on a slab in our DFT code, with a search for lower electronic states, 2 runs (64 to 72 atoms): 123 to 135 s each on 16 vCPUs (AMD EPYC).", "optB88-vdW single point on a slab in our DFT code, with a search for lower electronic states, 2 runs (64 to 72 atoms): 37 to 63 s each on 16 vCPUs (AMD EPYC).", "RPBE single point on a slab in our DFT code, with a search for lower electronic states, 2 runs (64 to 72 atoms): 32 to 41 s each on 16 vCPUs (AMD EPYC).", "searches for saddles and their ends with a learned potential, and not DFT (72 atoms): 15 s on one shared H100.", "rev-vdW-DF2 force constants of an adsorbate by finite differences in our DFT code, 2 runs (72 atoms): 390 to 538 s each on 16 vCPUs (AMD EPYC)."]}